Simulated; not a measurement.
{"formula": "Cs3CoCl5", "space_group": "I4/mcm", "property": "phonon spectrum", "method": {"name": "harmonic phonons by finite displacements in r²SCAN+U+rVV10", "program": "The DFT code for the forces and phonopy 4.13 for the interpolation, with our own scripts for the force constants and sums", "known_error": "In our tests of r²SCAN on magnetic insulators, mostly with a U, the highest optical frequency at Γ, without any longitudinal shift, was typically 1% from the measured one and at worst 35% (17 crystals), and the entropy, which lacks the spins' part, up to 22% too low (4)."}, "notes": ["The force constants are from frozen waves at 4 distinct wavevectors, on a superlattice that is at least 18 Å across.", "The LO–TO splitting is from Born charges and ε∞ found by perturbation theory with PBEsol+U, on the crystal as relaxed in PBEsol+U, with a U of 3.32 eV on Co, so the longitudinal modes and the highest frequency are less sure than the rest.", "The optical frequencies at Γ are without the shift of the longitudinal modes.", "The sums over the modes are given whether or not the crystal survives to each temperature, and leave out anharmonicity, thermal expansion and the spins' part.", "An instability between the calculated wavevectors could be missed, as could a weak one to a uniform strain.", "The Debye temperature is that of a Debye spectrum with the same mean frequency, and can lie far from the usual one, which rests on the sound waves.", "The dispersion's lines are in the reciprocal axes of the conventional cell, and run from Γ up to the wave that doubles the primitive cell. A point with * is interpolated, which is least sure for the lowest branches, and can make a real mode imaginary. At ζ = 0 the longitudinal modes have their shift for that direction.", "Wavevectors q are in the reciprocal axes of the conventional cell.", "The remaining notes are on the crystal's structure and ground state.", "In our tests on five chlorides and bromides, the gap in r²SCAN with a U was up to 1.5 eV too narrow.", "r²SCAN+U+rVV10 can choose the wrong magnetic order, or give one to a crystal that really has none."], "caution": "The crystal's structure or ground state is in some doubt; see the notes after the results.", "structure": {"cell": {"a": 9.081, "c": 14.465}, "sites": [["Cs", "4a", 0, 0, 0.25], ["Cs", "8h", 0.1609, 0.6609, 0], ["Co", "4b", 0, 0.5, 0.25], ["Cl", "4c", 0, 0, 0], ["Cl", "16l", 0.1429, 0.6429, 0.3423]], "relaxed_in": "r²SCAN+U+rVV10 (U = 2.3 eV on Co)", "starting_structure": "a measured one from the Crystallography Open Database"}, "values": {"has_imaginary_modes": false, "highest_frequency_cm-1": 332, "optical_frequencies_at_gamma_cm-1": [28, 28, 44, 44, 45, 45, 47, 48, 48, 50, 51, 51, 58, 65, 67, 69, 73, 73, 79, 81, 82, 82, 82, 83, 83, 88, 88, 91, 99, 100, 106, 115, 122, 122, 127, 128, 128, 130, 130, 130, 137, 137, 143, 287, 288, 313, 313, 314, 314, 317, 318], "highest_longitudinal_frequency_at_gamma_cm-1": 332, "frequencies_at_zone_boundary_cm-1": {"q = (1/2, 1/2, 0)": [25, 34, 35, 38, 40, 41, 42, 42, 46, 47, 49, 51, 52, 52, 63, 63, 64, 66, 68, 69, 70, 71, 75, 78, 79, 82, 85, 87, 88, 90, 93, 96, 97, 99, 114, 116, 127, 128, 128, 129, 131, 135, 136, 139, 140, 148, 288, 288, 310, 314, 316, 317, 323, 323], "q = (1/2, 0, 1/2)": [27, 27, 33, 33, 44, 44, 45, 45, 48, 48, 51, 51, 54, 54, 59, 59, 66, 66, 68, 68, 71, 71, 78, 78, 80, 80, 82, 82, 87, 87, 92, 92, 104, 104, 116, 116, 127, 127, 128, 128, 133, 133, 139, 139, 142, 142, 288, 288, 313, 313, 317, 317, 322, 322], "q = (0, 0, 1)": [35, 35, 38, 38, 42, 45, 45, 50, 53, 53, 54, 56, 56, 57, 57, 59, 65, 65, 66, 68, 68, 71, 71, 74, 74, 75, 81, 84, 88, 92, 92, 97, 98, 108, 110, 126, 126, 127, 127, 130, 130, 136, 137, 137, 137, 138, 288, 290, 310, 310, 317, 318, 318, 332]}, "dispersion_cm-1": {"(ζ, 0, 0)": {"ζ = 0": [0, 0, 0, 28, 28, 44, 44, 45, 45, 47, 48, 49, 50, 51, 51, 58, 65, 67, 69, 73, 73, 79, 81, 82, 82, 82, 83, 88, 88, 91, 93, 99, 100, 106, 115, 122, 123, 127, 128, 130, 130, 130, 137, 137, 143, 148, 287, 288, 313, 314, 314, 317, 318, 326], "ζ = 1/2*": [29, 32, 32, 38, 39, 43, 44, 45, 49, 49, 50, 51, 53, 53, 54, 56, 63, 66, 66, 70, 73, 76, 77, 78, 80, 81, 83, 85, 85, 89, 90, 92, 102, 105, 115, 118, 126, 126, 128, 129, 134, 136, 136, 136, 143, 143, 288, 288, 312, 314, 316, 317, 322, 323], "ζ = 1": [35, 35, 38, 38, 42, 45, 45, 50, 53, 53, 54, 56, 56, 57, 57, 59, 65, 65, 66, 68, 68, 71, 71, 74, 74, 75, 81, 84, 88, 92, 92, 97, 98, 108, 110, 126, 126, 127, 127, 130, 130, 136, 137, 137, 137, 138, 288, 290, 310, 310, 317, 318, 318, 332]}, "(ζ, ζ, 0)": {"ζ = 0": [0, 0, 0, 28, 28, 44, 44, 45, 45, 47, 48, 49, 50, 51, 51, 58, 65, 67, 69, 73, 73, 79, 81, 82, 82, 82, 83, 88, 88, 91, 93, 99, 100, 106, 115, 122, 123, 127, 128, 130, 130, 130, 137, 137, 143, 148, 287, 288, 313, 314, 314, 317, 318, 326], "ζ = 1/4*": [18, 24, 26, 34, 38, 41, 43, 46, 47, 48, 48, 49, 51, 52, 53, 54, 64, 66, 70, 71, 76, 76, 77, 79, 83, 83, 85, 85, 87, 89, 90, 95, 98, 109, 112, 121, 124, 127, 128, 129, 134, 134, 134, 138, 140, 150, 288, 288, 312, 314, 315, 317, 319, 325], "ζ = 1/2": [25, 34, 35, 38, 40, 41, 42, 42, 46, 47, 49, 51, 52, 52, 63, 63, 64, 66, 68, 69, 70, 71, 75, 78, 79, 82, 85, 87, 88, 90, 93, 96, 97, 99, 114, 116, 127, 128, 128, 129, 131, 135, 136, 139, 140, 148, 288, 288, 310, 314, 316, 317, 323, 323]}, "(0, 0, ζ)": {"ζ = 0": [0, 0, 0, 28, 28, 44, 44, 45, 45, 47, 48, 48, 51, 51, 51, 58, 65, 67, 69, 73, 73, 79, 81, 82, 82, 83, 83, 86, 88, 88, 99, 100, 106, 113, 115, 122, 122, 127, 128, 128, 130, 130, 137, 137, 139, 143, 287, 288, 313, 313, 314, 314, 318, 332], "ζ = 1/2*": [22, 22, 30, 38, 38, 42, 42, 45, 46, 46, 51, 51, 54, 55, 55, 60, 63, 67, 69, 69, 72, 74, 77, 77, 78, 78, 86, 87, 90, 90, 93, 99, 104, 108, 112, 124, 124, 126, 126, 132, 132, 133, 137, 137, 138, 141, 288, 289, 311, 311, 317, 317, 317, 332], "ζ = 1": [35, 35, 38, 38, 42, 45, 45, 50, 53, 53, 54, 56, 56, 57, 57, 59, 65, 65, 66, 68, 68, 71, 71, 74, 74, 75, 81, 84, 88, 92, 92, 97, 98, 108, 110, 126, 126, 127, 127, 130, 130, 136, 137, 137, 137, 138, 288, 290, 310, 310, 317, 318, 318, 332]}}, "density_of_states": {"bin_width_cm-1": 20, "percent_of_modes": [1, 7, 21, 18, 14, 6, 16, 3, 0, 0, 0, 0, 0, 0, 4, 8, 3]}, "mean_frequency_cm-1": 115, "mean_frequency_by_element_cm-1": {"Cs": 57, "Co": 183, "Cl": 137}, "debye_temperature_of_the_mean_frequency_K": 221, "widest_gap_cm-1": 137, "branch_groups": [{"branches": 46, "range_cm-1": [0, 150], "kinetic_energy_percent": {"Cl": 53, "Cs": 39}}, {"branches": 2, "range_cm-1": [287, 290], "kinetic_energy_percent": {"Cl": 100}}, {"branches": 6, "range_cm-1": [310, 332], "kinetic_energy_percent": {"Cl": 59, "Co": 41}}], "zero_point_energy_meV_per_atom": 21.4, "vibrational_free_energy_meV_per_atom": {"50 K": 20, "100 K": 11, "200 K": -20, "298 K": -62, "600 K": -235, "1000 K": -525}, "vibrational_entropy_J_per_K_mol_atoms": {"50 K": 10.0, "100 K": 21.7, "200 K": 36.6, "298 K": 46.0, "600 K": 63.1, "1000 K": 75.7}, "isochoric_heat_capacity_J_per_K_mol_atoms": {"50 K": 13.8, "100 K": 19.6, "200 K": 23.0, "298 K": 24.0, "600 K": 24.7, "1000 K": 24.9}, "isochoric_specific_heat_at_298_K_J_per_g_K": 0.34, "mean_on_site_force_constant_N_per_m": {"Cs": 29, "Co": 162, "Cl": 55}, "rms_displacement_along_one_axis_at_298_K_Å": {"Cs": 0.163, "Co": 0.145, "Cl": 0.177}, "rms_displacement_along_one_axis_at_0_K_Å": {"Cs": 0.051, "Co": 0.052, "Cl": 0.07}, "rms_displacement_by_axis_at_298_K_Å": {"Cs": {"c": 0.169, "perpendicular to c": 0.16}, "Co": {"c": 0.129, "perpendicular to c": 0.152}, "Cl": {"c": 0.175, "perpendicular to c": 0.177}}}, "ground_state": {"method": "r²SCAN+U+rVV10", "program": "dft", "energy_above_hull_meV_per_atom": 0, "magnetic_order": "ferromagnetic", "kind_of_order_is_decided_in_this_method": false}, "notes_on_the_results": {"notes": ["The zone's boundary is listed only where a wave doubles the cell. The softest mode there has 50% of its kinetic energy on Cs, 34% on Cl and 16% on Co. Cs moves furthest.", "The forces are those of its calculated ferromagnetic order at 0 K.", "The remaining notes are on the crystal's structure and ground state.", "The magnetic order is undecided, since the lowest states are too close to rank with confidence.", "The gap depends on the order: in r²SCAN+U+rVV10 and on the same k-points, another state, with opposed spins and no net moment, has a gap that is 0.09 eV wider."]}, "run_times": {"this_property": ["r²SCAN+U+rVV10 single point (18 atoms, 32 k-points, spin-polarised): 51 s on 4 vCPUs (AMD EPYC).", "r²SCAN+U+rVV10 single point, 41 runs (spin-polarised): from 24 s (18 atoms, 32 k-points) to 75 s (36 atoms, 16 k-points) on 16 vCPUs (AMD EPYC), summing to 32 min.", "PBEsol+U single point, 5 runs (18 atoms, spin-polarised): from 11 s (2×2×2 k-mesh, light settings) to 26 s (75 k-points) on 4 vCPUs (AMD EPYC), summing to 78 s.", "PBEsol+U search for the lowest filling of the orbitals, 2 runs (18 atoms, 9 k-points, spin-polarised, light settings): 13 to 47 s each on 4 vCPUs (AMD EPYC).", "PBEsol+U relaxation (18 atoms, 16 k-points, spin-polarised, 5 steps): 28 s on 4 vCPUs (AMD EPYC).", "PBEsol+U single point with band energies, 3 runs (18 atoms, 75 k-points, spin-polarised): from 16 s (bands at 22 k-points) to 22 s (bands at 37 k-points) on 16 vCPUs (AMD EPYC), summing to 56 s.", "PBEsol+U DFPT permittivity and Born charges with their ground state (18 atoms, 3×3×3 k-mesh, further k-points of its own for the field's response, spin-polarised): 56 s on 16 vCPUs (AMD EPYC).", "phonopy, phonon spectrum and thermal properties from given force constants (18 atoms): 3 s on 4 vCPUs (AMD EPYC).", "phonopy, phonon density of states from given force constants (18 atoms): 2 s on 4 vCPUs (AMD EPYC).", "phonopy, phonon dispersion from given force constants (18 atoms): 2 s on 4 vCPUs (AMD EPYC).", "Together these used 9.3 vCPU-hours."]}}